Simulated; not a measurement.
{"formula": "AgTi2(PO4)3", "space_group": "R-3c", "property": "surface energy and band edges", "of": {"face": "(1 0 -1 4)", "termination": "O, with TiO at 0.11 Å beneath it as cut"}, "method": {"name": "r²SCAN on a slab, with HSE06 for the band edges that are marked so", "program": "dft", "known_error": "In our tests on ten faces, ionisation energies were on average 0.4 eV off in HSE06 and 0.8 in r²SCAN, and up to 1.1 and 1.7 too low (MgO), and seven faces' affinities 0.3 and 0.4 eV off on average, and up to 0.9 and 1.2; the surface energy is untested."}, "notes": ["The band edges are the crystal's own, and leave out the face's states in the gap.", "The cut breaks 7.6 Ti–O (1.97 Å) and 3.8 Ag–O (2.52 Å) bonds per nm², for the two new faces together.", "The slab is bare and stoichiometric. A learned potential (PET-OMat) chose its cut and starting positions, from which r²SCAN relaxed it, with its middle held. A reconstruction may have been missed.", "The remaining notes are on the crystal's structure and ground state.", "r²SCAN puts Cu's and Ag's filled d levels too high, so such a compound's gap is typically 0.8 to 1.5 eV too narrow, and can close."], "values": {"surface_energy_J_per_m2": 0.84, "ionisation_energy_eV": 6.77, "electron_affinity_eV": 4.45, "ionisation_energy_hse06_eV": 7.71, "electron_affinity_hse06_eV": 3.99, "gap_at_face_eV": 1.78, "filled_surface_states_above_valence_top_eV": 0.42, "empty_surface_states_below_conduction_bottom_eV": 0.12, "tensile_surface_stress_averaged_over_directions_N_per_m": 0.4, "outer_atoms_move_out_from_slab_middle_A": {"O": 0.06}}, "structure": {"cell": {"a": 8.536, "c": 22.074}, "sites": [["Ag", "6b", 0, 0, 0], ["Ti", "12c", 0, 0, 0.1455], ["P", "18e", 0.2859, 0, 0.25], ["O", "36f", 0.0269, 0.1981, 0.1935], ["O", "36f", 0.0285, 0.1935, 0.9098]], "relaxed_in": "r²SCAN", "starting_structure": "a calculated one from the Materials Cloud three-dimensional crystals database, as copied in the data set Massive Atomic Diversity", "slab": {"atoms": 180, "thickness_A": 22.1, "surface_cell": {"a": 8.54, "b": 12.3, "gamma": 90.0}}}, "ground_state": {"method": "r²SCAN", "program": "dft", "energy_above_hull_meV_per_atom": 0, "magnetic_order": "none"}, "run_times": {"this_property": ["The learned potential PET-OMat, first guess at the structure, which DFT may not use (36 atoms): 12 s on 4 vCPUs (AMD EPYC).", "The learned potential PET-OMat, screening and relaxations of candidate slabs, 4 runs: from 5.6 min (at most 128 atoms, 1 face) to 16 min (at most 200 atoms, 5 faces) on 16 vCPUs (AMD EPYC), summing to 44 min.", "r²SCAN relaxation in a fixed cell, 5 runs (4 k-points, cell with vacuum): from 80 s (72 atoms, 10 steps) to 5.2 min (180 atoms, 9 steps) on 16 vCPUs (Intel Xeon), summing to 13 min.", "r²SCAN single point, 7 runs (cell with vacuum): from 27 s (108 atoms, 2 k-points) to 2.9 min (180 atoms, 6 k-points) on 16 vCPUs (Intel Xeon), summing to 9.0 min.", "r²SCAN single point, 3 runs (36 atoms, 36 k-points): 35 to 81 s each on 4 vCPUs (Intel Xeon), summing to 2.6 min.", "r²SCAN single point with band energies, 2 runs (180 atoms, 6 k-points, cell with vacuum): 3.5 min (bands at 14 k-points) and 4.4 min (bands at 17 k-points) on 16 vCPUs (Intel Xeon).", "r²SCAN single point with band energies, 2 runs (36 atoms, bands at 1 k-point): 15 s (16 k-points) and 17 s (25 k-points) on 4 vCPUs (Intel Xeon).", "HSE06 single point with band energies (36 atoms, 25 k-points, bands at 1 k-point): 53 s on 16 vCPUs (AMD EPYC).", "HSE06 single point, 2 runs (108 atoms, 2 k-points, cell with vacuum): 2.5 to 2.7 min each on 16 vCPUs (Intel Xeon).", "Together these used 21 vCPU-hours.", "These runs were for 3 cuts of its faces together."]}}